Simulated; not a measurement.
{"material": "amorphous Al₅₀Si₂₀Hf₁₈La₁₂ oxide", "nominal_atomic_percent": {"Al": 18.59, "Hf": 6.69, "La": 4.46, "O": 62.83, "Si": 7.43}, "how_its_cells_were_made": "The learned potential PET-MAD-S 1.6 cooled 6 melts of about 100 atoms (starting temperature 3200 to 4300 K) at 70 to 94 K/ps, with its pressure corrected to DFT's, to 45% of their starting temperature, and then to 300 K in a few ps. VASP, in r²SCAN+rVV10 without spin, then relaxed each glass's atoms and volume at 0 K. Springs kept the hot anions from pairing. So fast a quench leaves more disorder than a real glass has, and the composition may really crystallise or unmix.", "cell": "Number 2 of 6. One cell's values scatter about the glass's.", "atoms_in_the_cell": {"Al": 19, "Hf": 6, "La": 5, "O": 64, "Si": 8}, "structure": {"method": "A learned potential's quench, last relaxed in r²SCAN+rVV10 by our DFT code.", "cubic_cell_side_angstrom": 10.63, "positions_angstrom": {"Al": [[6.48, 10.15, 5.48], [4.59, 1.91, 7.58], [5.43, 5.28, 8.08], [2.23, 0.62, 7.95], [6.8, 5.59, 0.28], [4.17, 8.15, 5.13], [1.03, 6.04, 1.91], [2.04, 8.16, 7.64], [5.2, 3.97, 5.65], [10.04, 8.36, 1.75], [2.86, 4.35, 3.93], [2.68, 5.79, 9.96], [10.03, 6.49, 7.18], [4.16, 6.04, 2.16], [2.34, 2.67, 9.96], [7.53, 9.28, 0.27], [6.98, 6.7, 5.77], [10.62, 1.29, 6.08], [2.46, 9.17, 2.81]], "Hf": [[5.2, 9.1, 7.96], [3.62, 2.18, 1.92], [3.3, 0.85, 4.82], [0.77, 7.33, 4.51], [7.57, 2.0, 7.46], [8.83, 5.22, 3.01]], "La": [[1.92, 4.38, 7.26], [0.23, 2.14, 2.73], [9.91, 0.28, 9.34], [6.41, 8.12, 2.92], [9.76, 4.26, 10.18]], "O": [[8.28, 8.12, 1.32], [6.06, 7.05, 8.42], [4.08, 3.07, 0.01], [4.47, 7.0, 3.71], [0.02, 9.01, 0.1], [2.43, 2.64, 3.77], [4.96, 1.49, 3.33], [10.16, 8.8, 4.99], [7.59, 8.85, 9.2], [3.75, 5.5, 8.6], [5.64, 3.45, 7.35], [7.92, 4.83, 1.35], [1.83, 2.35, 1.03], [1.68, 4.32, 9.75], [8.08, 0.28, 0.35], [9.95, 0.78, 4.57], [10.0, 6.86, 2.95], [1.71, 0.89, 6.2], [1.82, 7.28, 9.25], [8.51, 2.42, 9.08], [4.32, 2.19, 5.81], [0.1, 6.53, 0.37], [10.63, 4.54, 1.97], [3.94, 0.18, 7.59], [5.79, 1.73, 8.96], [9.32, 2.31, 1.0], [4.38, 9.1, 9.73], [6.02, 9.54, 1.03], [9.94, 7.65, 8.61], [7.56, 6.38, 4.15], [6.24, 3.6, 4.26], [9.21, 3.59, 4.08], [3.99, 0.6, 0.68], [8.29, 3.63, 6.54], [1.18, 8.06, 2.38], [10.41, 5.01, 8.02], [6.03, 8.22, 5.75], [6.06, 4.45, 9.7], [2.71, 6.09, 1.07], [2.48, 8.54, 4.52], [1.08, 7.08, 6.59], [9.31, 0.86, 7.15], [1.17, 1.47, 9.21], [6.54, 10.44, 7.24], [1.74, 5.68, 3.61], [8.23, 6.95, 7.08], [9.97, 5.6, 5.5], [2.41, 0.29, 3.04], [7.78, 9.66, 4.34], [0.22, 3.06, 5.98], [5.61, 6.42, 1.22], [3.67, 8.14, 6.92], [3.51, 4.63, 5.5], [7.56, 1.58, 2.79], [5.81, 5.57, 6.32], [3.06, 2.46, 8.25], [3.76, 8.78, 1.73], [6.51, 2.47, 0.73], [1.39, 9.69, 8.13], [4.72, 9.94, 4.81], [8.03, 6.18, 9.75], [9.82, 9.91, 2.59], [6.84, 1.29, 5.28], [3.98, 4.3, 2.56]], "Si": [[0.32, 7.66, 9.87], [7.85, 1.66, 1.19], [6.42, 2.05, 3.9], [9.38, 9.94, 4.14], [4.46, 9.71, 0.6], [9.55, 4.0, 5.63], [5.61, 2.89, 10.1], [7.71, 7.3, 8.64]]}}, "density": {"method": "The volume that VASP's r²SCAN+rVV10 gave after the learned potential's quench.", "known_error": "It was 4% from the measured density (root mean square) in 45 oxide glasses and dense films.", "g_per_cm3": 4.88}, "thermal_conductivity": {"method": "Calculated by the harmonic theory of Allen and Feldman, in r²SCAN+rVV10 without spin, by our plane-wave PAW DFT code. That relaxed the cell's atoms again at its volume, to 0.003 eV/Å, and found its force constants by perturbation theory, at 500 eV and Γ. They were interpolated to 4×4×4 wavevectors, with the long-ranged forces of the Born charges. A mode's diffusivity sums its couplings to the others by the heat flux, and we gave that sum's delta function a Gaussian's standard deviation of 1.3 meV, which is four spacings of the lower half of the modes. The modes have Bose–Einstein statistics, and the structure is frozen at every temperature. Anharmonicity, the long free paths of sound waves, any electrons' heat and a film's interfaces are left out.", "known_error": "It usually reads low, and it failed its check on films. For about 55 bulk oxide glasses at room temperature, it gave a median 0.8 of the measured value, and 0.65 to 1.1 for eight in ten. About a quarter of those were measured as diffusivities, which we multiplied by our own heat capacities. For 19 oxide and nitride films the median was 0.8 too, but that range was 0.5 to 1.6, and it predicted the changes between one laboratory's films no better than assuming none. In–Zn and In–Ga–Zn oxides read 0.45 to 0.75, and no oxide of Hf or Zr could be checked. Other temperatures are nearly unchecked, and the cold values can be much lower still, as Si₃N₄'s was at 100 K.", "at_300_k_w_per_m_k": 0.898, "along_x_y_and_z_at_300_k_w_per_m_k": [0.882, 0.832, 0.981], "by_temperature_w_per_m_k": {"100 K": 0.371, "150 K": 0.562, "200 K": 0.71, "250 K": 0.818, "300 K": 0.898, "400 K": 1.0, "500 K": 1.06, "600 K": 1.1}}, "dielectric_response": {"method": "Perturbation theory in r²SCAN+rVV10 by our DFT code, on a shifted 2×2×2 mesh, with the ions' part from the harmonic modes at Γ. One soft mode can dominate that part in a cell.", "known_error": "These weren't themselves checked against measurements. In 356 oxide cells both constants were a median 2% above those of a method in VASP, whose static constant erred by about 25% against measured oxides. That one was 1.6 to 1.8 times too high for five of nine films with much La or Zr, and only 0.4 to 0.6 of the four highest measured constants, those of Nb₂O₅, SrTa₂O₆, LaLuO₃ and a bismuth borate.", "electronic_dielectric_constant": 3.25, "static_dielectric_constant": 11.4, "mean_born_charges_e": {"Al": 2.84, "Hf": 4.63, "La": 4.02, "O": -2.02, "Si": 3.41}}, "run_times": ["r²SCAN+rVV10 relaxation, perturbation theory with a field and Allen–Feldman sums in our DFT code (102 atoms): 613 s on 16 vCPUs (AMD EPYC)."]}